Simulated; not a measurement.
{"formula": "Gd2WO6", "space_group": "P2/c", "property": "lattice thermal conductivity", "of": {"temperature_K": 600}, "method": {"name": "the phonons' Boltzmann equation with three-phonon, four-phonon and isotope scattering but none by spins, and wave-like tunnelling between branches, on forces from r²SCAN", "program": "The DFT code, phono3py 4.13 and FourPhonon 1.3, with our own scripts for the force constants", "known_error": "In our test of r²SCAN near 300 K on 7 crystals with such strongly damped phonons, it was typically a factor of 1.4 from the measured value, and mostly too low. None of those was a metal or a magnet, or held hydrogen."}, "notes": ["The crystal is taken as perfectly ordered, and any mixing of its elements on one kind of site, as in a solid solution, would usually lower the conductivity, and greatly if their masses differ widely.", "The conductivity is a mean over directions, for the perfect lattice as it is at 0 K, whether or not that survives to this temperature.", "The force constants were fitted to the forces in 70 randomly displaced supercells, with Born charges found by perturbation theory with PBEsol+U, on the crystal as relaxed in that, with a U of 6.2 eV on W.", "The forces are those of the antiferromagnetic state that was calculated, at 0 K. Heat that the spins carry is left out, and so is their scattering of phonons. That scattering would lower the lattice's part, above all where the spins are disordered. In our test at 300 K, MnF₂, MnO and MnTe, and NiO and Fe₂O₃ with a U, came out at 0.7 to 1.4 times their measured conductivities, but Cr₂O₃ at 3.4 times.", "The strongest bonds set the cubic forces' share, which says little of a loosely held atom.", "The carriers' medians are weighted by the heat that each mode carries, and that of the free path needn't be the product of the other two. These medians follow whichever modes still carry the heat, so more scattering can raise them.", "Branches are counted from the lowest at each wavevector.", "The phonons' mesh has 135 wavevectors, and a listed mode's share of the heat is that of all its equivalent wavevectors together. The modes nearest Γ also stand for the longer waves that the mesh misses, so their shares, and those of the lowest frequencies, depend on the mesh.", "Tunnelling between branches is in the conductivity, and is left out of the shares of the heat and of the medians.", "An element's sites are numbered in the order in which the structure lists them.", "The heat capacity and the diffusivity too are the vibrations' alone.", "Wavevectors q are in the reciprocal axes of the conventional cell.", "The values leave out spin–orbit coupling.", "The remaining notes are on the crystal's structure and ground state.", "In a wide-gap oxide of Ti, V, Nb, Ta, Mo or W, the gap in r²SCAN is typically 0 to 15% below the measured edge of absorption, by our tests.", "r²SCAN can choose the wrong magnetic order, or give one to a crystal that really has none."], "caution": "Some of these results are doubtful; see the notes after them.", "values": {"conductivity_W_per_m_K": 2.4, "conductivity_by_axis_W_per_m_K": {"a": 2.2, "b": 2.8, "c": 2.3}, "principal_conductivities_W_per_m_K": [2.1, 2.3, 2.8], "isotopically_pure_conductivity_W_per_m_K": 2.4, "conductivity_in_100_nm_grains_W_per_m_K": 2.0, "conductivity_by_axis_within_one_100_nm_grain_W_per_m_K": {"a": 1.9, "b": 2.2, "c": 1.9}, "frequency_below_which_heat_is_carried_in_100_nm_grains_cm-1": {"50%": 58, "90%": 244}, "percent_of_heat_by_the_lowest_three_branches_in_100_nm_grains": 56, "lattice_thermal_diffusivity_mm2_per_s": 0.81, "isochoric_heat_capacity_MJ_per_m3_K": 2.98, "heat_carriers": {"median_free_path_nm": 19, "median_speed_km_per_s": 2.6, "median_lifetime_ps": 6.1, "percent_of_heat_capacity_that_carries_half_the_heat": 0.46}, "frequency_below_which_heat_is_carried_cm-1": {"50%": 49, "90%": 148}, "percent_of_heat_by_frequency_cm-1": {"0 to 50": 50, "50 to 100": 31, "100 to 150": 9, "150 to 200": 2, "200 to 250": 1, "250 to 300": 1, "300 to 350": 1, "350 to 400": 1, "over 400": 5}, "percent_of_heat_by_branch": {"1": 20, "2": 27, "3": 17, "4": 4, "5": 4, "6": 4, "7 to 108": 24}, "modes_that_carry_the_most_heat": [{"branch": 3, "at": "q = (0, 1/9, 0)", "equivalent_wavevectors": 2, "frequency_cm-1": 40, "speed_km_per_s": 5.6, "lifetime_ps": 23, "percent_of_heat": 7.4}, {"branch": 2, "at": "q = (1/5, 1/9, 0)", "equivalent_wavevectors": 4, "frequency_cm-1": 34, "speed_km_per_s": 2.8, "lifetime_ps": 20, "percent_of_heat": 3.7}, {"branch": 1, "at": "q = (0, 0, 1/3)", "equivalent_wavevectors": 2, "frequency_cm-1": 29, "speed_km_per_s": 2.8, "lifetime_ps": 24, "percent_of_heat": 3.3}, {"branch": 3, "at": "q = (1/5, 0, 0)", "equivalent_wavevectors": 2, "frequency_cm-1": 45, "speed_km_per_s": 4.6, "lifetime_ps": 10, "percent_of_heat": 3.1}, {"branch": 5, "at": "q = (0, 1/9, 1/3)", "equivalent_wavevectors": 4, "frequency_cm-1": 66, "speed_km_per_s": 4.8, "lifetime_ps": 4.9, "percent_of_heat": 3.0}, {"branch": 2, "at": "q = (0, 1/9, 0)", "equivalent_wavevectors": 2, "frequency_cm-1": 21, "speed_km_per_s": 3.0, "lifetime_ps": 32, "percent_of_heat": 2.9}, {"branch": 2, "at": "q = (1/5, 1/9, −1/3)", "equivalent_wavevectors": 4, "frequency_cm-1": 40, "speed_km_per_s": 2.6, "lifetime_ps": 17, "percent_of_heat": 2.9}, {"branch": 2, "at": "q = (1/5, 0, 0)", "equivalent_wavevectors": 2, "frequency_cm-1": 25, "speed_km_per_s": 2.8, "lifetime_ps": 23, "percent_of_heat": 2.6}], "heat_capacity_weighted_anharmonic_linewidth_percent_of_frequency": 4.5, "cubic_forces_at_classical_thermal_displacements_percent_of_harmonic": 19, "four_phonon_percent_of_heat_carrying_phonons_scattering": 8, "tunnelling_percent_of_conductivity": 28}, "structure": {"cell": {"a": 7.702, "b": 5.405, "c": 11.492, "beta": 104.12}, "sites": [["Gd", "2e", 0, 0.1825, 0.25], ["Gd", "2f", 0.5, 0.2363, 0.25], ["Gd", "4g", 0.2991, 0.3085, 0.9229], ["W", "4g", 0.2208, 0.248, 0.6128], ["O", "4g", 0.0069, 0.1414, 0.889], ["O", "4g", 0.1362, 0.3483, 0.4544], ["O", "4g", 0.2092, 0.4909, 0.2266], ["O", "4g", 0.2826, 0.0378, 0.7691], ["O", "4g", 0.3527, 0.0142, 0.0703], ["O", "4g", 0.4354, 0.4624, 0.6038]], "relaxed_in": "r²SCAN", "starting_structure": "a guess, made by putting other elements into another crystal's structure, and relaxing or resizing it with learned potentials"}, "ground_state": {"method": "r²SCAN", "program": "dft", "energy_above_hull_meV_per_atom": 0, "magnetic_order": "antiferromagnetic", "kind_of_order_is_decided_in_this_method": false}, "notes_on_the_results": {"notes": ["The direction of the lowest principal value lies 27° from the normal to b and c.", "The conductivity would be 6% higher without four-phonon scattering, and unchanged in the relaxation-time approximation.", "Our own correction for the longest sound waves, which phono3py's mesh samples poorly, gives 14% of the conductivity.", "The grains' walls are taken to scatter every phonon. The conductivity in grains includes 0.68 W/(m K) of tunnelling, which was calculated again with the walls' scattering added to the modes' widths. The values by axis within one grain include tunnelling.", "Tunnelling isn't calculated again for the mean values without four-phonon scattering and with one isotope of each element, but is held at 0.68 W/(m K).", "By the fitted force constants, the lowest optical mode at Γ is 65 cm⁻¹, moving the atoms mostly along a, with 62% of its kinetic energy on Gd (28% on Gd2 and 19% on Gd3) and 29% on W; and the lowest mode of the waves that double the cell, at q = (0, 0, 1/2), is 42 cm⁻¹, moving the atoms mostly along a, with 56% of its kinetic energy on Gd (26% on Gd3 and 16% on Gd2), 31% on W and 13% on O. A mode can be low because its atoms are heavy, so these shares needn't show which atom is held most loosely.", "At 600 K its phonons are strongly damped. Heat then also shifts their frequencies, which is left out, and can change the value by a third or more.", "A separate calculation of its harmonic spectrum, by frozen waves, found no imaginary mode at its own wavevectors.", "The remaining notes are on the crystal's structure and ground state.", "The magnetic order is undecided, since the lowest states are too close to rank with confidence."]}, "run_times": {"this_property": ["Drawing of randomly displaced supercells: 8 s on 4 vCPUs (Intel Xeon).", "r²SCAN single point, 74 runs (spin-polarised): from 26 s (108 atoms, 2 k-points) to 3.7 min (180 atoms, 6 k-points) on 16 vCPUs (AMD EPYC), summing to 89 min.", "PBEsol+U single point (36 atoms, 18 k-points, spin-polarised): 49 s on 4 vCPUs (AMD EPYC).", "PBEsol+U single point (36 atoms, 105 k-points, spin-polarised): 79 s on 16 vCPUs (AMD EPYC).", "PBEsol+U relaxation (36 atoms, 18 k-points, spin-polarised, 6 steps): 35 s on 16 vCPUs (AMD EPYC).", "PBEsol+U single point with band energies, 2 runs (36 atoms, 105 k-points, spin-polarised): 71 s (bands at 6 k-points) and 2.0 min (bands at 77 k-points) on 16 vCPUs (AMD EPYC).", "PBEsol+U DFPT permittivity and Born charges with their ground state (36 atoms, 18 k-points, further k-points of its own for the field's response, spin-polarised): 2.1 min on 16 vCPUs (AMD EPYC).", "phono3py and FourPhonon, phonon Boltzmann transport with three-phonon scattering and randomly sampled four-phonon processes, after a fit of force constants to given forces (36 atoms, 135 three-phonon q-points): 15 min on 16 vCPUs (AMD EPYC).", "Together these used 30 vCPU-hours."]}}